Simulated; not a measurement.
{"formula": "La4AgGeN", "space_group": "Cmcm", "property": "orbital make-up of the electronic states", "method": {"name": "r²SCAN, with Löwdin's projections of the states", "program": "our DFT code", "known_error": "In our tests on 61 crystals, our DFT code and VASP agreed within 0.05 eV on a centre and 1 point on a share nine times in ten, but another choice of orbitals often changes a share by 10 to 60% of itself, and typically moves a centre by 0.1 eV, or by 0.3 for an early metal's d and 0.7 for a metal's p."}, "notes": ["Our DFT code projects the states on free atoms' orbitals, made orthogonal by Löwdin's method, and our own script averages over energy, so counts and shares are approximate.", "A shell's centre is the mean energy of the middle 80% of its filled states, over all its element's atoms, and its marks are the means around their 10% and 90% points. Its count includes its share of the bonds, so a formally empty shell has one too.", "What a shell has below the lowest energy that is counted, as in the 2s bands of N, O and F, is left out, so its count can be short.", "Energies are from the Fermi level, and states are counted down to −12 eV, or −17 for Ge 4s. A shell may have gaps between its marks, so its centre is a mean and needn't be a level. Weight in a distant band can pull a mark far out, and the centre too.", "Densities of states are of both spins, and are converged to about 5%, except beside narrow peaks and in dips. Those at the Fermi level are averaged over about 0.1 eV, so beside a steep edge they take in its tail.", "The rest of the states lies in shells that aren't named, such as most elements' outer s, or in no orbital, as between the atoms. Most metals' empty p shells aren't projected on, so their neighbours' counts and shares take in part of that weight.", "The d shell of La is wide enough to take in part of the neighbours' states, so its weight in the filled states and at the Fermi level can be too high.", "The f shell of La is empty in the free atom, so its count is mixed in from other states, and its weight in the filled states and at the Fermi level depends much on the projection."], "caution": "The crystal's structure or ground state is in some doubt; see the notes after the results.", "values": {"filled_shells": {"La 5d": {"electrons_per_atom": 1.9, "centre_eV": -1.74, "lower_mark_eV": -4.6, "upper_mark_eV": -0.3}, "La 4f": {"electrons_per_atom": 0.2, "centre_eV": -1.81, "lower_mark_eV": -4.1, "upper_mark_eV": -0.3}, "Ag 4d": {"electrons_per_atom": 9.7, "centre_eV": -5.05, "lower_mark_eV": -5.2, "upper_mark_eV": -4.8}, "Ge 4s": {"electrons_per_atom": 1.4, "centre_eV": -7.81, "lower_mark_eV": -8.1, "upper_mark_eV": -7.2}, "Ge 4p": {"electrons_per_atom": 3.1, "centre_eV": -1.58, "lower_mark_eV": -2.4, "upper_mark_eV": -0.8}, "N 2p": {"electrons_per_atom": 3.9, "centre_eV": -3.02, "lower_mark_eV": -3.9, "upper_mark_eV": -1.9}}, "states_at_the_fermi_level_per_eV_per_atom": 0.13, "mean_states_per_eV_per_atom_in_ranges_from_the_fermi_level": {"−1.5 to 0 eV": 0.6, "−0.3 to 0 eV": 0.61, "0 to 0.3 eV": 0.22, "0 to 1.5 eV": 1.04}, "shares_at_the_fermi_level_percent": {"La 5d": 80, "La 4f": 6, "Ag 4d": 2, "Ge 4p": 2, "N 2p": 2, "the rest": 10}, "states_at_the_fermi_level_per_eV_per_atom_of_its_element": {"La 5d": 0.18, "La 4f": 0.014, "Ag 4d": 0.016, "Ge 4s": 0.001, "Ge 4p": 0.015, "N 2p": 0.014}}, "structure": {"cell": {"a": 7.182, "b": 15.177, "c": 7.174}, "sites": [["La", "4c", 0, 0.0753, 0.25], ["La", "4c", 0, 0.4258, 0.25], ["La", "8d", 0.25, 0.25, 0], ["Ag", "4c", 0, 0.6163, 0.25], ["Ge", "4c", 0, 0.8743, 0.25], ["N", "4c", 0, 0.2451, 0.25]], "relaxed_in": "r²SCAN", "starting_structure": "a calculated one from the Alexandria database"}, "ground_state": {"method": "r²SCAN", "program": "our DFT code", "energy_above_hull_meV_per_atom": 52, "magnetic_order": "none"}, "notes_on_the_results": {"notes": ["Within 1.5 eV of the Fermi level the density of states, per eV and atom and averaged over about 0.1 eV, is highest (2.58) at the upper end of that range. Within 1.5 eV of the Fermi level it is lowest (0.100) at +0.05 eV.", "The remaining notes are on the crystal's structure and ground state.", "The ground state's bands, in r²SCAN, touch or overlap only slightly, and that functional can close a real gap."]}, "run_times": {"this_property": ["Our DFT code, r²SCAN single point with density of states (14 atoms, 180 k-points, 900-point k-mesh for the density of states): 55 s on 16 vCPUs (AMD EPYC)."]}}